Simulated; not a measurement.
{"formula": "La2Ni2Sb", "space_group": "P4/mbm", "property": "electric field gradients and quadrupole couplings", "method": {"name": "r²SCAN", "program": "our DFT code", "known_error": "In our tests on 74 crystals, 83 quadrupole couplings of various elements lay typically 10% from the measured ones, and within 25% four times in five, though small ones can be far off."}, "notes": ["The gradients are for atoms at rest. Vzz is the tensor's principal value of largest size. A coupling is the size of eQVzz/h, for the isotope's tabulated quadrupole moment Q (Stone, IAEA, INDC(NDS)-0833, 2021).", "Spin–orbit coupling is left out, which can move the gradients at and beside Sb. In our tests it moved some heavy elements' by next to nothing, and Bi's in Bi₂Se₃ by over half.", "The gradient at Ni is less sure than the known error says. In our repeats of gradients over 0.3 × 10²¹ V/m² that passed our other checks, our DFT code's and VASP's sizes differed by over a quarter at 17 of 48 sites of Ni and 12 of 44 of Ir, against 4% of all others."], "caution": "Some of these results are doubtful; see the notes after them.", "structure": {"cell": {"a": 7.382, "c": 4.102}, "sites": [["La", "4g", 0.1829, 0.6829, 0], ["Ni", "4h", 0.384, 0.884, 0.5], ["Sb", "2b", 0, 0, 0.5]], "relaxed_in": "r²SCAN", "starting_structure": "a calculated one from the Alexandria database"}, "values": {"sites": {"La": {"Vzz_1e21_V_per_m2": -6.63, "asymmetry": 0.55, "isotope": "139La", "quadrupole_coupling_size_MHz": 33.0, "highest_NQR_line_MHz": 6.85}, "Ni": {"Vzz_1e21_V_per_m2": 7.46, "asymmetry": 0.09, "isotope": "61Ni", "quadrupole_coupling_size_MHz": 29.2, "highest_NQR_line_MHz": 14.6}, "Sb": {"Vzz_1e21_V_per_m2": -19.6, "asymmetry": 0.0, "Vzz_axis": "along c", "isotope": "121Sb", "quadrupole_coupling_size_MHz": 257, "highest_NQR_line_MHz": 77.1}}}, "ground_state": {"method": "r²SCAN", "program": "our DFT code", "energy_above_hull_meV_per_atom": 152, "magnetic_order": "none"}, "notes_on_the_results": {"notes": ["By Löwdin's projections, Sb's p orbital along the axis of Vzz holds 1.31 electrons, and the two across it 1.20 each on average. These counts move charge from anions to cations, so they compare only between sites with like neighbours, and to about 0.03 electron. In our tests an imbalance of under 0.2 electron followed the gradient poorly.", "At La and Ni, a coarser mesh of k-points may change the gradient by up to a quarter, or by 0.04 × 10²¹ V/m² where it is small."]}, "run_times": {"this_property": ["Our DFT code, r²SCAN single point with electric field gradients (10 atoms, 1,782 k-points): 21 s on 16 vCPUs (AMD EPYC).", "Our DFT code, r²SCAN single point with electric field gradients (10 atoms, 792 k-points): 42 s on 4 vCPUs (AMD EPYC).", "Our DFT code, r²SCAN single point (10 atoms, 384 k-points): 43 s on 4 vCPUs (Intel Xeon).", "Together these used 11 vCPU-minutes."]}}